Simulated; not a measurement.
{"formula": "UO2(OH)2", "space_group": "Cmce", "property": "dielectric response", "method": {"name": "r²SCAN perturbation theory for the field, and r²SCAN+rVV10 finite displacements for the vibrations, at 0 K", "program": "dft", "known_error": "In our tests against measurements, in r²SCAN, electronic permittivities under 5, in transition metals' compounds, were typically 10% off (4 crystals), and static ones under 20 were 4% off (85, mostly measured at room temperature), but no tested crystal was molecular or hydrogen-bonded or had Pa or a heavier actinide."}, "notes": ["Harmonic stretches of bonds to H lie several per cent above the real ones.", "Any group that turns in the real crystal, and would add to the static permittivity, is held here in one orientation.", "The indices and the reflectance, at normal incidence, hold well below the gap and above the vibrations, and the polarisability is by Clausius and Mossotti's relation. A single permittivity is a mean over directions, and the single index and the reflectance follow from the mean electronic permittivity. The principal indices are listed lowest first, and the birefringence is their spread.", "Tensors have x along a and y in the plane of a and b, and a Born tensor is that of the atom at its site's listed position, with a row for each direction of the field. An element's sites are numbered in the structure's order.", "The listed frequencies are harmonic, at Γ and transverse, with each degenerate set given once. Stability away from Γ wasn't calculated.", "The values leave out spin–orbit coupling.", "The remaining notes are on the crystal's structure and ground state.", "Where empty 5f levels set the gap, that in r²SCAN+rVV10 can be far narrower than a hybrid functional's, and we haven't tested it against measurement.", "With spin–orbit coupling a gap in r²SCAN+rVV10 is usually too narrow, so it needn't be nearer the real one than the gap without."], "structure": {"cell": {"a": 4.211, "b": 10.221, "c": 6.83}, "sites": [["U", "4a", 0, 0, 0], ["O", "8f", 0, 0.0707, 0.3501], ["O", "8f", 0, 0.1618, 0.9004], ["H", "8f", 0, 0.1665, 0.3548]], "relaxed_in": "r²SCAN+rVV10", "starting_structure": "a calculated one from the Materials Project"}, "values": {"static_permittivity": 9.42, "electronic_permittivity": 3.91, "ionic_permittivity": 5.5, "refractive_index": 1.98, "principal_refractive_indices": [1.912, 1.963, 2.058], "birefringence": 0.146, "reflectance_below_the_gap": 0.108, "electronic_polarisability_Å3_per_formula_unit": 8.65, "static_permittivity_tensor": [[12.3, 0, 0], [0, 5.49, 0], [0, 0, 10.5]], "electronic_permittivity_tensor": [[4.23, 0, 0], [0, 3.66, 0], [0, 0, 3.86]], "born_charges_e": [{"site": "U", "mean": 5.23, "tensor": [[5.54, 0, 0], [0, 4.95, -0.39], [0, -0.09, 5.19]]}, {"site": "O1", "mean": -1.85, "tensor": [[-2.42, 0, 0], [0, -1.18, 0.04], [0, -0.16, -1.93]]}, {"site": "O2", "mean": -1.42, "tensor": [[-0.66, 0, 0], [0, -2.67, 0.65], [0, 0.77, -0.95]]}, {"site": "H", "mean": 0.65, "tensor": [[0.31, 0, 0], [0, 1.37, 0.09], [0, 0.25, 0.28]]}], "infrared_active_frequencies_cm-1": [54, 131, 207, 227, 249, 267, 271, 306, 329, 386, 793, 847, 852, 863, 906, 3450, 3460], "permittivity_that_each_adds": [0.34, 0.06, 0.07, 0.83, 1.64, 0.17, 1.75, 0.02, 0.01, 0.01, 0.08, 0.1, 0.02, 0.07, 0.28, 0.0, 0.07], "other_optical_frequencies_cm-1": [97, 162, 171, 184, 237, 265, 269, 274, 352, 436, 469, 490, 497, 798, 826, 853, 858, 859, 958, 973, 3454, 3459], "highest_polar_longitudinal_frequency_cm-1": 3561}, "measured": ["Measured on UO3(H2O) (β, Pbca): refractive index 1.735 (at 589 nm, least principal value).", "Measured on UO3(H2O) (β, Pbca): refractive index 1.78 (at 589 nm, greatest principal value).", "Measured on UO3(H2O) (β, Pbca): refractive index 1.745 (at 589 nm, middle principal value)."], "ground_state": {"method": "r²SCAN+rVV10", "program": "dft", "energy_above_hull_meV_per_atom": 0, "magnetic_order": "none"}, "notes_on_the_results": {"notes": ["Light that passes straight through the layers has indices of 1.963 and 2.058, which differ by 0.094.", "For a field straight across the layers the static permittivity is 5.49. Of the 5.50 that the ions add to the mean permittivity, 1.75 comes from the vibration at 271 cm⁻¹ (kinetic energy 90% O), 1.64 from that at 249 cm⁻¹ (79% O and 18% U) and 0.83 from that at 227 cm⁻¹ (86% O and 14% U). The lowest vibration that adds 0.1 or more is at 54 cm⁻¹ (82% U and 17% O), and adds 0.34. The polar vibrations' mean frequency, weighted by what each adds and taken over inverse squares, is 169 cm⁻¹.", "The lowest optical vibration's kinetic energy is 82% U and 17% O, and the highest one's 94% H.", "The structure's symmetry forbids piezoelectricity."]}, "run_times": {"this_property": ["r²SCAN+rVV10 finite-difference Γ-point phonons with their ground state (14 atoms, 120 k-points): 4.2 min on 16 vCPUs (AMD EPYC).", "r²SCAN DFPT permittivity and Born charges with their ground state (14 atoms, 120 k-points, 480-point k-mesh for the field's response in a reduced basis, 672-point k-mesh for the sum of the electric susceptibility): 2.1 min on 16 vCPUs (AMD EPYC).", "Together these used 1.7 vCPU-hours."]}}